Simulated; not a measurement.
{"formula": "Bi2O3", "space_group": "P2_1/c", "property": "the gap in a hybrid made for molecules, with unscreened exchange at long range", "method": {"name": "a long-range corrected hybrid, starting from the crystal as relaxed in r²SCAN", "program": "dft", "settings": {"hybrid": "LC-wPBE"}, "run_in": "LC-ωPBE", "as_run": ["The DFT code calculated the crystal as relaxed in r²SCAN, with no atom moved, in LC-ωPBE, which has no exact exchange at short range and 100% at long range, on PBE."], "in_general": "CAM-B3LYP (Yanai et al., 2004) and LC-ωPBE (Vydrov and Scuseria, 2006) lack a crystal's screening. Spin–orbit coupling and zero-point motion are left out. Allowing for those, in our tests CAM-B3LYP's gaps were 1 to 3 eV too wide in semiconductors and main-group oxides, and LC-ωPBE's 4 to 5, reaching 5 and 7 with partly filled d shells. CAM-B3LYP was within about 1 eV in alkali halides and alkaline-earth fluorides. The DFT code gives the levels and the moments. Our own scripts find the band edges, taking levels between the k-mesh's points from a like hybrid of shorter range.", "caveats": ["Spin–orbit coupling, which is left out, may narrow this gap. In our tests on 266 insulators with bismuth, pooled over methods from PBE and r²SCAN to hybrids and G₀W₀, it took 0.45 eV off the gap in the median, and up to 1.7."]}, "notes": ["The DFT code calculated the crystal as relaxed in r²SCAN, with no atom moved, in LC-ωPBE, which has no exact exchange at short range and 100% at long range, on PBE."], "values": {"band_gap_by_LC-ωPBE_in_eV": 8.07}, "structure": {"cell": {"a": 5.87, "b": 8.222, "c": 7.514, "beta": 112.94}, "sites": [["Bi", "4e", 0.0239, 0.1821, 0.3623], ["Bi", "4e", 0.4589, 0.5419, 0.723], ["O", "4e", 0.232, 0.5288, 0.9911], ["O", "4e", 0.2652, 0.5478, 0.3731], ["O", "4e", 0.277, 0.1963, 0.2084]], "relaxed_in": "r²SCAN", "starting_structure": "a measured one from the Crystallography Open Database"}, "notes_on_the_results": {"notes": ["Band gap (LC-ωPBE): 8.07 eV, indirect, from a point near k = (0.14, 0, −0.52) to Γ. The least direct gap is 8.32 eV, at a point near k = (0.26, 0, 0.28). Spin–orbit coupling, which is left out, may narrow this gap. In our tests on 266 insulators with bismuth, pooled over methods from PBE and r²SCAN to hybrids and G₀W₀, it took 0.45 eV off the gap in the median, and up to 1.7. r²SCAN's own gap is 2.76 eV, and its least direct gap is 2.97 eV. Here k is in the reciprocal axes of the conventional cell."]}, "run_times": {"this_calculation": ["LC-ωPBE single point (20 atoms, 36 k-points): 1.9 min on 16 vCPUs (Intel Xeon).", "The DFT code, double-range-separated hybrid single point with band energies (20 atoms, 36 k-points, bands at 10 k-points): 3.9 min on 16 vCPUs (Intel Xeon).", "Together these used 93 vCPU-minutes."]}}